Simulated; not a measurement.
{"formula": "AcCuTeO6", "space_group": "P312", "property": "relaxed structure and formation energy", "method": {"name": "r²SCAN", "program": "dft", "known_error": "On oxides and halides in our tests, it missed measured formation enthalpies by 0.07 eV per atom and volumes by 1% on average."}, "notes": ["A learned potential took the relaxation's first steps, and DFT finished it. No distortion of lower symmetry was looked for, except any that an order of spins or orbitals brings, so the crystal may be unstable against one.", "The values with spin–orbit coupling rest on a further run, with no atom moved and the spins started along c. All the others leave it out.", "The hull is built from a list of measured and predicted phases of these elements, in the same method. Most of those were relaxed by a learned potential and then loosely by DFT, which in a few left the potential's cell as it was.", "In our tests the cohesive energies of 22 transition metals missed by 0.4 eV per atom on average, and a compound carries its elements' errors in proportion.", "The formation energy is relative to fcc Cu, fcc Ac, trigonal Te and O₂ molecules.", "Our list of phases has no other structure of this formula, so none was compared.", "Actinium has no stable isotope, so this crystal is radioactive.", "Its gap is called direct or indirect in the zone of the magnetic cell, which is twice as large as the crystal's primitive cell and folds its bands.", "r²SCAN can choose the wrong magnetic order, or give one to a crystal that really has none."], "caution": "Some of these results are doubtful; see the notes after them.", "structure": {"cell": {"a": 5.171, "c": 5.408}, "sites": [["Cu", "1a", 0, 0, 0], ["Ac", "1d", "1/3", "2/3", 0.5], ["Te", "1e", "2/3", "1/3", 0], ["O", "6l", 0.3424, 0.0494, 0.7968]], "relaxed_in": "r²SCAN", "before_relaxation": {"source": "a calculated one from the Alexandria database", "space_group": "P312", "cell": {"a": 5.247, "c": 5.406}, "sites": [["Cu", "1a", 0, 0, 0], ["Ac", "1d", "1/3", "2/3", 0.5], ["Te", "1e", "2/3", "1/3", 0], ["O", "6l", 0.344, 0.0487, 0.7937]]}}, "values": {"formation_energy_eV_per_atom": -1.823, "energy_above_hull_meV_per_atom": 0, "cohesive_energy_eV_per_atom": 4.79, "band_gap_eV": 1.37, "gap_is_direct": false, "least_direct_gap_eV": 1.46, "density_g_per_cm3": 6.82, "volume_Å3_per_atom": 13.92, "magnetic_order": "antiferromagnetic", "kind_of_order_is_decided_in_this_method": true, "net_moment_μB_per_formula_unit": 0.0, "formation_energy_with_spin_orbit_eV_per_atom": -1.814, "band_gap_with_spin_orbit_eV": 1.33, "dimensions_of_bonding": 3, "is_polar": false, "nearest_neighbours_Å": {"Te–O": 1.93, "Cu–O": 1.99, "Ac–O": 2.53}, "neighbours": {"Cu": "6 O at 1.99 Å [CuO₆ octahedron, angles 79 to 97°]", "Ac": "6 O at 2.53 Å [AcO₆ octahedron, angles 84 to 97°]", "Te": "6 O at 1.93 Å [TeO₆ octahedron, angles 82 to 97°]", "O": "1 Te at 1.93 Å, 1 Cu at 1.99 Å (Te–O–Cu 99°) and 1 Ac at 2.53 Å"}, "lowest_mixture_of_other_formulas": [{"formula": "Ac2Te2O9", "space_group": "P-1", "share_of_atoms": 0.722, "formation_energy_eV_per_atom": -2.238, "structure_is_by_analogy": true}, {"formula": "Cu3O4", "space_group": "P2_1/c", "share_of_atoms": 0.259, "formation_energy_eV_per_atom": -0.668, "structure_is_by_analogy": true}, {"formula": "O2", "space_group": "C2/m", "share_of_atoms": 0.018, "formation_energy_eV_per_atom": -0.028, "structure_is_from": "the Materials Project"}], "energy_above_that_mixture_meV_per_atom": -33}, "notes_on_the_results": {"notes": ["Through its 6 O, Cu shares edges with 3 Te, and corners with 6 Ac. Through its 6 O, Ac shares corners with 6 Cu and 6 Te. Through its 6 O, Te shares edges with 3 Cu, and corners with 6 Ac.", "Without a U, the gap in r²SCAN of a compound with moments on an open d shell can be several times too narrow."]}, "run_times": {"relaxation_and_ground_state": ["The learned potential PET-MAD, first guess at the structure, which DFT may not use (9 atoms): 13 s on 4 vCPUs (Intel Xeon).", "r²SCAN single point, 8 runs: from 9 s (9 atoms, 4×4×4 k-mesh, light settings) to 1.8 min (9 atoms, 8×8×8 k-mesh, spin-polarised) on 4 vCPUs (Intel Xeon), summing to 5.6 min.", "r²SCAN single point, 2 runs (spin-polarised): 22 s (36 atoms, 16 k-points, light settings) and 2.5 min (18 atoms, 256 k-points) on 16 vCPUs (Intel Xeon).", "r²SCAN relaxation (9 atoms, 81 k-points, spin-polarised, 6 steps): 2.3 min on 4 vCPUs (Intel Xeon).", "r²SCAN single point with band energies, 4 runs (18 atoms, spin-polarised): from 46 s (30 k-points, bands at 15 k-points) to 2.2 min (256 k-points, bands at 54 k-points) on 16 vCPUs (Intel Xeon), summing to 6.3 min.", "r²SCAN+SOC single point with band energies (18 atoms, 30 k-points, bands at 15 k-points): 3.4 min on 16 vCPUs (Intel Xeon).", "Together these used 3.9 vCPU-hours."]}}